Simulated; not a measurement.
{"material": "amorphous Ca₀.₈Si₀.₂O₁.₂ on monolayer WSe₂", "family": "amorphous insulators on monolayer channels", "design": {"channel": "WSe2", "host": "Ca", "guest": "Si", "share": 0.2, "nitrogen": 0}, "what": "one cell of amorphous Ca₀.₈Si₀.₂O₁.₂", "formula": "Ca40O60Si10", "method": "Quenched from the melt with the learned potential PET-MAD, which also gave the vibrations, and relaxed with its cell in r²SCAN (our DFT code). The gap with vibrations is from one snapshot, so its difference from the gap at rest is noisy. A gap is at Γ. It passes over one filled level for every 20 anions, and up to as many empty ones that are spread over fewer than ten atoms. Our DFT code is version 0.2.0, and VASP is version 6.6.1, in our patched build r10. PET-MAD gives forces in two ways, as the gradient of its energy and by a quicker direct prediction, which needn't agree with it. This cell was quenched with the gradient, and the glasses in the method's own check against measurements with the direct forces. The optical permittivity is from r²SCAN in VASP.", "check_against_measurements": {"summary": "This method failed its check, against 20 barriers for holes by photoemission on MoS₂ and WS₂ of one or more layers. A change of insulator was 1.31 eV off (root mean square), where 0.5 was allowed and predicting no change gives 1.28. The values were 1.0 eV off, and the worst, one each of TiO₂ and ZnO, 2.5 eV. Three changes of channel on silica were 0.95 eV off, against 0.57. Six conduction edges by internal photoemission were from 0.4 eV too low to 1.4 eV too high. These figures are from before hydrogen was tethered to the anions in the melt. The channel's gap, which the barrier for electrons subtracts, is unchecked, as are the density, the permittivity and the bonds.", "properties": {}}, "caveats": ["By our own rule, a cell is partly crystallised if its cations' strongest Bragg peak is over half a perfect crystal's. Glassy ones have 0.15 to 0.4 of it, and some lie between.", "The hybrid's gaps of these glasses can miss those of real films by about 2 eV either way. Silica's is 9.9 eV against a measured 8.9 (Afanas'ev and Stesmans, 2000)."], "quench_ps": 14.1, "partly_crystallised": false, "density_g_cm3": 2.83, "optical_permittivity_zz": 2.942, "gap_ev": {"r2scan": 3.541, "hse06": 4.516, "dielectric_dependent_pbe0": 6.036, "dielectric_dependent_pbe0_with_vibrations": 5.795}, "cations": {"Ca": {"anions_around": 5.45, "median_bond_angstrom": 2.35}, "Si": {"anions_around": 4.0, "median_bond_angstrom": 1.632}}, "largest_force_left_ev_angstrom": 0.06, "structure_from_learned_potential": {"lattice_angstrom": [[11.908, 0.0, 0.0], [0.0, 11.908, 0.0], [0.0, 0.0, 11.908]], "sites_fractional": [["Ca", 0.0771, 0.3481, 0.9859], ["O", 0.1022, 0.4501, 0.8283], ["Si", 0.6144, 0.7162, 0.5467], ["Ca", 0.4695, 0.5468, 0.0109], ["Ca", 0.0123, 0.1078, 0.8111], ["Ca", 0.17, 0.8759, 0.7246], ["O", 0.4323, 0.2998, 0.7727], ["Ca", 0.6427, 0.122, 0.6354], ["Ca", 0.7132, 0.9924, 0.4025], ["O", 0.9687, 0.3315, 0.187], ["Ca", 0.59, 0.5212, 0.7953], ["O", 0.3848, 0.5858, 0.8458], ["Si", 0.8759, 0.8294, 0.8595], ["Ca", 0.0205, 0.6902, 0.2835], ["Ca", 0.3135, 0.6762, 0.42], ["Ca", 0.6324, 0.035, 0.9055], ["O", 0.548, 0.5666, 0.2882], ["Si", 0.0798, 0.8667, 0.4769], ["Ca", 0.4252, 0.0026, 0.1134], ["O", 0.9461, 0.4997, 0.5808], ["O", 0.7598, 0.4022, 0.3778], ["O", 0.0383, 0.0626, 0.1826], ["O", 0.5511, 0.3786, 0.9425], ["Ca", 0.9541, 0.4152, 0.3994], ["O", 0.1028, 0.9185, 0.3475], ["O", 0.7454, 0.0559, 0.0607], ["Ca", 0.334, 0.7638, 0.9188], ["O", 0.9787, 0.7745, 0.4667], ["O", 0.39, 0.6974, 0.0983], ["O", 0.0938, 0.2703, 0.42], ["O", 0.5511, 0.9935, 0.7356], ["O", 0.6232, 0.9486, 0.209], ["O", 0.889, 0.7558, 0.743], ["Si", 0.6632, 0.0755, 0.1704], ["Ca", 0.5802, 0.8053, 0.8321], ["Ca", 0.6746, 0.3159, 0.2413], ["O", 0.0488, 0.9621, 0.5686], ["Si", 0.4546, 0.4677, 0.2841], ["O", 0.1902, 0.6916, 0.1988], ["O", 0.6353, 0.2126, 0.8301], ["Ca", 0.8939, 0.1674, 0.1152], ["O", 0.5589, 0.0518, 0.4739], ["Si", 0.4447, 0.3359, 0.6393], ["O", 0.9099, 0.5414, 0.2446], ["Ca", 0.079, 0.8702, 0.0158], ["Ca", 0.2146, 0.4981, 0.2055], ["Si", 0.2962, 0.7705, 0.1666], ["O", 0.2604, 0.8793, 0.0919], ["Ca", 0.3827, 0.0204, 0.8232], ["O", 0.8015, 0.0559, 0.5686], ["Ca", 0.788, 0.8633, 0.0978], ["O", 0.7831, 0.4695, 0.7944], ["O", 0.4812, 0.9173, 0.9592], ["Ca", 0.3965, 0.6607, 0.6694], ["O", 0.1961, 0.053, 0.7806], ["O", 0.9029, 0.9986, 0.3544], ["Ca", 0.9554, 0.1321, 0.5018], ["O", 0.9663, 0.9324, 0.8622], ["O", 0.4099, 0.4455, 0.1578], ["O", 0.5568, 0.1552, 0.1452], ["O", 0.6125, 0.6423, 0.9355], ["O", 0.1504, 0.7604, 0.8826], ["O", 0.32, 0.0489, 0.5127], ["Ca", 0.2848, 0.9747, 0.3518], ["O", 0.2089, 0.3296, 0.1168], ["O", 0.75, 0.8772, 0.8837], ["O", 0.9747, 0.5033, 0.0386], ["Si", 0.9089, 0.4471, 0.1454], ["O", 0.9046, 0.7475, 0.968], ["Ca", 0.8572, 0.8837, 0.5934], ["Ca", 0.4599, 0.9303, 0.5776], ["Ca", 0.6125, 0.4292, 0.4857], ["Ca", 0.7389, 0.5858, 0.3154], ["O", 0.9639, 0.8565, 0.1842], ["O", 0.5401, 0.2702, 0.5711], ["Ca", 0.77, 0.6095, 0.0177], ["Ca", 0.2722, 0.4606, 0.7594], ["O", 0.3418, 0.5002, 0.3546], ["Ca", 0.1985, 0.1509, 0.613], ["O", 0.3641, 0.814, 0.2797], ["Ca", 0.9614, 0.3779, 0.7212], ["O", 0.319, 0.3098, 0.5936], ["O", 0.4436, 0.1708, 0.9456], ["O", 0.359, 0.836, 0.7405], ["Ca", 0.4399, 0.1763, 0.4231], ["Ca", 0.0786, 0.625, 0.5516], ["O", 0.1934, 0.8004, 0.5111], ["Ca", 0.8083, 0.5983, 0.6579], ["O", 0.1099, 0.5475, 0.3802], ["O", 0.9312, 0.2359, 0.9358], ["Si", 0.5167, 0.2635, 0.8776], ["O", 0.3263, 0.1233, 0.2461], ["O", 0.4809, 0.4674, 0.6385], ["Si", 0.9949, 0.9626, 0.2649], ["O", 0.7788, 0.4199, 0.1029], ["Ca", 0.7625, 0.3327, 0.92], ["O", 0.4832, 0.7326, 0.506], ["O", 0.6069, 0.6872, 0.6829], ["O", 0.7435, 0.1419, 0.2584], ["Ca", 0.3888, 0.2612, 0.1192], ["Ca", 0.5464, 0.7523, 0.2098], ["Ca", 0.145, 0.2117, 0.2479], ["O", 0.5072, 0.3509, 0.3343], ["O", 0.2483, 0.5654, 0.599], ["O", 0.6882, 0.8269, 0.5183], ["Ca", 0.0356, 0.6164, 0.8922], ["O", 0.0191, 0.2128, 0.6611], ["O", 0.722, 0.7086, 0.1713], ["O", 0.6842, 0.6074, 0.4998], ["Ca", 0.2165, 0.4158, 0.4747]]}, "structure_after_r2scan": {"lattice_angstrom": [[11.825, -0.04, 0.18], [-0.04, 11.859, -0.002], [0.18, -0.002, 11.903]], "sites_fractional": [["Ca", 0.0742, 0.349, 0.9896], ["O", 0.0985, 0.4523, 0.8332], ["Si", 0.619, 0.716, 0.5397], ["Ca", 0.4733, 0.5569, 0.0167], ["Ca", 0.0182, 0.1055, 0.8091], ["Ca", 0.1691, 0.8699, 0.7337], ["O", 0.4415, 0.3121, 0.7756], ["Ca", 0.6397, 0.1359, 0.6225], ["Ca", 0.7248, 0.9975, 0.3975], ["O", 0.9607, 0.3231, 0.1706], ["Ca", 0.5798, 0.5159, 0.7951], ["O", 0.3892, 0.5866, 0.8499], ["Si", 0.8939, 0.8243, 0.8454], ["Ca", 0.0215, 0.6929, 0.2966], ["Ca", 0.2968, 0.6665, 0.4351], ["Ca", 0.6507, 0.0305, 0.8836], ["O", 0.5411, 0.5597, 0.3086], ["Si", 0.0722, 0.8709, 0.4869], ["Ca", 0.4216, 0.0174, 0.0901], ["O", 0.9447, 0.4925, 0.5882], ["O", 0.7549, 0.3935, 0.3821], ["O", 0.0527, 0.0489, 0.1717], ["O", 0.5454, 0.3756, 0.9568], ["Ca", 0.9458, 0.4201, 0.4088], ["O", 0.1022, 0.9116, 0.3518], ["O", 0.7497, 0.0329, 0.0478], ["Ca", 0.3433, 0.7667, 0.9223], ["O", 0.9665, 0.7827, 0.4783], ["O", 0.4014, 0.7099, 0.1043], ["O", 0.0856, 0.2816, 0.4115], ["O", 0.5571, 0.9989, 0.7204], ["O", 0.6281, 0.9389, 0.2119], ["O", 0.935, 0.7359, 0.7428], ["Si", 0.6669, 0.0617, 0.159], ["Ca", 0.5867, 0.8051, 0.8172], ["Ca", 0.6786, 0.3009, 0.2458], ["O", 0.0454, 0.9735, 0.5728], ["Si", 0.4454, 0.4646, 0.2882], ["O", 0.1845, 0.6882, 0.1841], ["O", 0.6337, 0.2141, 0.8349], ["Ca", 0.9003, 0.15, 0.1056], ["O", 0.5673, 0.0615, 0.462], ["Si", 0.4381, 0.342, 0.64], ["O", 0.9205, 0.5337, 0.2487], ["Ca", 0.0864, 0.872, 0.0296], ["Ca", 0.2072, 0.4965, 0.2174], ["Si", 0.2959, 0.7692, 0.1723], ["O", 0.2666, 0.8862, 0.1067], ["Ca", 0.3904, 0.0193, 0.8129], ["O", 0.8013, 0.0665, 0.5671], ["Ca", 0.7867, 0.8474, 0.1089], ["O", 0.7781, 0.4702, 0.8058], ["O", 0.4921, 0.9226, 0.945], ["Ca", 0.3977, 0.6621, 0.6704], ["O", 0.203, 0.0502, 0.7795], ["O", 0.9162, 0.0208, 0.3537], ["Ca", 0.9611, 0.1411, 0.5049], ["O", 0.9855, 0.9257, 0.8613], ["O", 0.3986, 0.4624, 0.1625], ["O", 0.5647, 0.1461, 0.1331], ["O", 0.614, 0.6473, 0.9217], ["O", 0.1592, 0.7609, 0.8986], ["O", 0.3246, 0.0468, 0.503], ["Ca", 0.2841, 0.9742, 0.3409], ["O", 0.2076, 0.3331, 0.1173], ["O", 0.7724, 0.8776, 0.8115], ["O", 0.961, 0.5032, 0.033], ["Si", 0.9041, 0.4447, 0.1451], ["O", 0.8887, 0.7523, 0.9634], ["Ca", 0.8418, 0.8947, 0.6117], ["Ca", 0.4713, 0.9313, 0.5635], ["Ca", 0.5989, 0.4421, 0.4752], ["Ca", 0.7365, 0.5714, 0.3006], ["O", 0.957, 0.8529, 0.1967], ["O", 0.5285, 0.2776, 0.5615], ["Ca", 0.766, 0.6013, 0.0038], ["Ca", 0.2699, 0.464, 0.7661], ["O", 0.3336, 0.485, 0.3687], ["Ca", 0.2047, 0.1428, 0.6153], ["O", 0.3488, 0.7989, 0.2955], ["Ca", 0.959, 0.3747, 0.7333], ["O", 0.3079, 0.3154, 0.6107], ["O", 0.4309, 0.1732, 0.9463], ["O", 0.3654, 0.8356, 0.7413], ["Ca", 0.4392, 0.1765, 0.4126], ["Ca", 0.0662, 0.636, 0.5746], ["O", 0.1811, 0.8014, 0.5274], ["Ca", 0.8069, 0.5958, 0.6626], ["O", 0.1128, 0.564, 0.3967], ["O", 0.9286, 0.2335, 0.93], ["Si", 0.5132, 0.2645, 0.8832], ["O", 0.3268, 0.1297, 0.2417], ["O", 0.4737, 0.4745, 0.6342], ["Si", 0.0008, 0.9621, 0.2672], ["O", 0.7684, 0.4268, 0.1167], ["Ca", 0.7567, 0.3313, 0.9302], ["O", 0.487, 0.7289, 0.5011], ["O", 0.612, 0.6802, 0.6749], ["O", 0.7521, 0.1297, 0.2402], ["Ca", 0.394, 0.2737, 0.1221], ["Ca", 0.5405, 0.7516, 0.2392], ["Ca", 0.1434, 0.2114, 0.2442], ["O", 0.501, 0.3418, 0.315], ["O", 0.2396, 0.5731, 0.612], ["O", 0.6832, 0.8358, 0.519], ["Ca", 0.0374, 0.6202, 0.8951], ["O", 0.0297, 0.2172, 0.6632], ["O", 0.7073, 0.6936, 0.1654], ["O", 0.6959, 0.6135, 0.4877], ["Ca", 0.1977, 0.4169, 0.4933]]}, "run_times": ["r²SCAN and HSE06 on the channel in our DFT code, 2 runs (3 to 12 atoms): 24 to 45 s each on 16 vCPUs (AMD EPYC, Intel Xeon).", "melt and quench of the film with PET-MAD, 16 runs (144 atoms): 2,120 to 3,485 s each on 4 vCPUs (AMD EPYC).", "relaxation of the sheet on the film with PET-MAD and D3, 16 runs (180 atoms): 430 to 1,348 s each on 4 vCPUs (AMD EPYC).", "r²SCAN+rVV10 relaxation of the stack in our DFT code, 16 runs (180 atoms): 93 to 253 s each on 16 vCPUs (AMD EPYC, Intel Xeon).", "melt, quench and vibrations of the glass with PET-MAD, on its energy's gradient, 6 runs (110 atoms): 2,086 to 2,393 s each on 4 vCPUs (Intel Xeon).", "r²SCAN relaxation of the glass in our DFT code, 6 runs (110 atoms): 94 to 356 s each on 16 vCPUs (AMD EPYC, Intel Xeon).", "levels of the glass in our DFT code, once with HSE06 and twice with dielectric-dependent PBE0, 6 runs (110 atoms): 266 to 454 s each on 16 vCPUs (AMD EPYC, Intel Xeon)."]}